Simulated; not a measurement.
{"formula": "C11H9ClO4", "space_group": "P2_1", "property": "spin–orbit splittings at the band edges", "method": {"name": "r²SCAN with spin–orbit coupling", "program": "dft", "known_error": "In our tests on 11 semiconductors with no atom heavier than tellurium, r²SCAN's split-off energies were typically 5% under the measured ones (in Carrier and Wei, arXiv:cond-mat/0403409), while its gaps are usually too narrow, and its spin splittings have had only one test against measurement (Sakano et al., arXiv:1205.3005)."}, "notes": ["The bands, and so the gap, were made self-consistent with spin–orbit coupling, with no atom moved.", "Coordinates of k are in the reciprocal axes of the conventional cell.", "The remaining notes are on the crystal's structure and ground state.", "In a crystal of molecules, the gap in r²SCAN+rVV10 was typically 35 to 45% narrower than by G₀W₀ in our tests."], "structure": {"cell": {"a": 3.7, "b": 11.009, "c": 11.633, "beta": 94.69}, "sites": [["C", "2a", 0.0393, 0, 0.1014], ["C", "2a", 0.0576, 0.3999, 0.8373], ["C", "2a", 0.0823, 0.5027, 0.0149], ["C", "2a", 0.1479, 0.263, 0.7003], ["C", "2a", 0.2613, 0.3056, 0.8891], ["C", "2a", 0.2857, 0.408, 0.0696], ["C", "2a", 0.3389, 0.9043, 0.6085], ["C", "2a", 0.4023, 0.0627, 0.4765], ["C", "2a", 0.3749, 0.3048, 0.0041], ["C", "2a", 0.4222, 0.8609, 0.7276], ["C", "2a", 0.3948, 0.4281, 0.1898], ["H", "2a", 0.0572, 0.6975, 0.3322], ["H", "2a", 0.0132, 0.5799, 0.0666], ["H", "2a", 0.1134, 0.0697, 0.4514], ["H", "2a", 0.2046, 0.0719, 0.1413], ["H", "2a", 0.3497, 0.2789, 0.6386], ["H", "2a", 0.3164, 0.5164, 0.2207], ["H", "2a", 0.5263, 0.0017, 0.4173], ["H", "2a", 0.463, 0.731, 0.9586], ["H", "2a", 0.5292, 0.1517, 0.4774], ["O", "2a", 0.024, 0.8764, 0.276], ["O", "2a", 0.1766, 0.8455, 0.5323], ["O", "2a", 0.3228, 0.2198, 0.8077], ["O", "2a", 0.4625, 0.0174, 0.5928], ["Cl", "2a", 0.2646, 0.7157, 0.7494]], "relaxed_in": "r²SCAN+rVV10", "starting_structure": "a measured one from the Crystallography Open Database"}, "values": {"r²SCAN_gap_without_the_coupling_eV": 2.25, "r²SCAN_gap_with_the_coupling_eV": 2.25, "valence_top_at": "zone-boundary point k = (0, 0, 0.5)", "conduction_bottom_at": "near k = (0, 0, 0.33)", "valence_spin_splitting_meV": 0, "valence_spin_splitting_coefficient_α_eV_Å": "under 0.05", "conduction_spin_splitting_meV": 0}, "ground_state": {"method": "r²SCAN+rVV10", "program": "dft", "energy_above_hull_meV_per_atom": 302, "magnetic_order": "none"}, "notes_on_the_results": {"notes": ["Without the coupling, neither edge is a threefold level that lies clear of the other bands, so no split-off energy is given.", "Spins at the valence edge: the band's two branches lie within 1 meV of each other. Near the zone-boundary point k = (0, 0, 0.5) they have no splitting that is linear in k, or one with a coefficient under 0.05 eV Å.", "Spins at the conduction edge: the band's two branches lie within 1 meV of each other. The edge lies 0.090 Å⁻¹ from the zone-boundary point k = (0, 0, 0.5), where time reversal makes them meet, and 1.2 meV lower than the band there. That is more than the splitting, so the edge has been moved by something else, and no linear coefficient describes it.", "The remaining notes are on the crystal's structure and ground state.", "Its volume ends 8% smaller than in the measured structure from which it began. The calculation leaves out thermal and zero-point expansion."]}, "run_times": {"this_property": ["r²SCAN single point, 2 runs (50 atoms): 8 s (24 k-points) and 45 s (90 k-points) on 16 vCPUs.", "r²SCAN single point with band energies, 2 runs (50 atoms, 24 k-points): 12 s (bands at 13 k-points) and 24 s (bands at 65 k-points) on 16 vCPUs (AMD EPYC).", "r²SCAN+SOC single point with band energies (50 atoms, 24 k-points, with a search for the band edges over many further k-points): 88 s on 16 vCPUs (AMD EPYC).", "Together these used 47 vCPU-minutes."]}}